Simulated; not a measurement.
{"material": "Ag(001) on WSi₂(001) (molybdenum disilicide structure)", "family": "metal films on silicides and a germanide", "design": {"metal": "Ag(001)", "substrate": "WSi2(001)"}, "interface": "Ag(001) on WSi₂(001) (molybdenum disilicide structure)", "metal_structure": "fcc", "model": "A clean film on a clean face, at 0 K. It is strained to a common cell with at least six of its atoms to a layer, and never to a smaller one or a multiple of that, even where the two lattices match, so it usually meets the face at many different sites. The work of adhesion is the work to part them, or twice the metal's surface energy if that is less. The contact angle follows from it by the Young–Dupré equation.", "method": "r²SCAN+rVV10 with PAW at 450 eV, in the DFT code. The learned potential PET-MAD searched for the face's reconstruction and the film's placing, and DFT relaxed the lowest that it found, with the ceramic's lower half held and the film's outer layers rigid. There is no dipole correction. Each material's crystal and surface energy, and an insulator's band edges, were calculated once beforehand, and aren't among this design's timed runs.", "check_against_measurements": {"summary": "No measurement of wetting was found for these crystals, so the values are unchecked. On insulating oxides and halides, the same method's changes were 0.73 J/m² off, against 0.84 for predicting none.", "properties": {}}, "work_of_adhesion_J_per_m2": 2.32, "work_to_part_J_per_m2": 2.32, "work_to_part_before_sides_relax_J_per_m2": 2.42, "work_to_part_by_PET_MAD_J_per_m2": 1.63, "given_back_as_sides_relax_J_per_m2": {"film": 0.08, "ceramic": 0.02}, "contact_angle_degrees": 38, "metal_surface_energy_J_per_m2": 1.29, "ceramic_surface_energy_mean_of_both_faces_J_per_m2": 2.97, "first_layer_above_highest_ceramic_atom_angstrom": 2.01, "first_layer_to_nearest_ceramic_atom": {"Ag–Si": {"least_angstrom": 2.42, "mean_angstrom": 2.53, "film_atoms": 11, "film_atoms_near_the_least": 10, "near_means_within_angstrom": 0.35}, "Ag–W": {"least_angstrom": 3.14, "mean_angstrom": 3.55, "film_atoms": 11, "film_atoms_near_the_least": 6, "near_means_within_angstrom": 0.35}}, "in_the_top_angstrom_of_a_cell_of_the_bare_face": "1 Si", "area_angstrom2": 92.5, "film_principal_strains": [0.058, -0.0432], "angle_as_laid_between_film_shortest_in_plane_bond_and_face_shortest_repeat_degrees": 16.7, "k_mesh": [3, 3, 1], "crystals": ["WSi₂ is indexed in I4/mmm, with a = 3.205 Å, c = 7.796 Å, as DFT relaxed it. It started from the Crystallography Open Database's entry 1532195, which PET-MAD relaxed first."], "structure_relaxed_by_PET_MAD": {"cell_angstrom": [[-9.616, 0.0, 0.0], [-3.205, -9.616, 0.0], [0.0, 0.0, 29.581]], "elements": ["Si", "Si", "Si", "Si", "Si", "Si", "Si", "Si", "Si", "W", "W", "W", "W", "W", "W", "W", "W", "W", "Si", "Si", "Si", "Si", "Si", "Si", "Si", "Si", "Si", "Si", "Si", "Si", "Si", "Si", "Si", "Si", "Si", "Si", "W", "W", "W", "W", "W", "W", "W", "W", "W", "Si", "Si", "Si", "Si", "Si", "Si", "Si", "Si", "Si", "Si", "Si", "Si", "Si", "Si", "Si", "Si", "Si", "Si", "W", "W", "W", "W", "W", "W", "W", "W", "W", "Si", "Si", "Si", "Si", "Si", "Si", "Si", "Si", "Si", "Ag", "Ag", "Ag", "Ag", "Ag", "Ag", "Ag", "Ag", "Ag", "Ag", "Ag", "Ag", "Ag", "Ag", "Ag", "Ag", "Ag", "Ag", "Ag", "Ag", "Ag", "Ag", "Ag", "Ag", "Ag", "Ag", "Ag", "Ag", "Ag", "Ag", "Ag", "Ag", "Ag", "Ag", "Ag", "Ag", "Ag", "Ag", "Ag", "Ag", "Ag", "Ag", "Ag", "Ag"], "positions_angstrom": [[-8.014, -4.808, 5.5], [-8.014, -1.603, 5.5], [-4.808, -4.808, 5.5], [-4.808, -1.603, 5.5], [-8.014, -8.014, 5.5], [-1.603, -4.808, 5.5], [-1.603, -1.603, 5.5], [-4.808, -8.014, 5.5], [-11.219, -8.014, 5.5], [-9.616, -6.411, 6.761], [-9.616, -3.205, 6.761], [-6.411, -6.411, 6.761], [-6.411, -3.205, 6.761], [-9.616, -9.616, 6.761], [-3.206, -6.411, 6.761], [-3.206, -3.205, 6.761], [-6.411, -9.616, 6.761], [-3.206, -9.616, 6.761], [-8.014, -4.808, 8.028], [-8.014, -1.603, 8.028], [-4.808, -4.808, 8.028], [-4.808, -1.603, 8.028], [-8.014, -8.014, 8.028], [-1.603, -4.808, 8.028], [-1.603, -1.603, 8.028], [-4.808, -8.014, 8.028], [-11.219, -8.014, 8.028], [-9.616, -6.411, 9.328], [-9.616, -3.205, 9.328], [-6.411, -6.411, 9.328], [-6.411, -3.205, 9.328], [-9.616, -9.616, 9.328], [-3.205, -6.411, 9.328], [-3.205, -3.205, 9.328], [-6.411, -9.616, 9.328], [-3.205, -9.616, 9.328], [-8.014, -4.808, 10.631], [-8.014, -1.603, 10.631], [-4.808, -4.808, 10.631], [-4.808, -1.603, 10.631], [-8.014, -8.014, 10.631], [-1.603, -4.808, 10.631], [-1.603, -1.603, 10.631], [-4.808, -8.014, 10.631], [-11.219, -8.014, 10.631], [-9.613, -6.412, 11.928], [-9.615, -3.206, 11.928], [-6.409, -6.41, 11.925], [-6.41, -3.209, 11.923], [-9.613, -9.616, 11.924], [-3.205, -6.41, 11.93], [-3.205, -3.205, 11.926], [-6.408, -9.614, 11.925], [-3.203, -9.617, 11.928], [-8.016, -4.811, 13.24], [-8.015, -1.603, 13.234], [-4.805, -4.814, 13.246], [-4.805, -1.605, 13.223], [-8.01, -8.01, 13.244], [-1.604, -4.811, 13.234], [-1.597, -1.604, 13.239], [-4.801, -8.014, 13.237], [-11.216, -8.013, 13.238], [-9.612, -6.416, 14.516], [-9.63, -3.213, 14.5], [-6.41, -6.408, 14.508], [-6.421, -3.212, 14.489], [-6.394, -0.007, 14.492], [-3.207, -6.407, 14.521], [-3.221, -3.198, 14.496], [-3.195, 0.01, 14.494], [0.018, 0.001, 14.503], [-8.002, -4.832, 15.807], [-7.984, -1.629, 15.78], [-4.855, -4.8, 15.828], [-4.814, -1.602, 15.758], [-7.982, -8.006, 15.825], [-1.627, -4.808, 15.77], [-1.618, -1.586, 15.786], [-4.814, -7.999, 15.786], [-11.162, -8.018, 15.782], [-7.089, -3.441, 17.74], [-4.259, -2.75, 17.913], [-1.433, -1.907, 18.204], [-8.259, -0.94, 18.126], [-9.549, -7.15, 17.755], [-6.429, -6.241, 17.653], [-3.25, -5.312, 17.775], [-9.868, -4.389, 17.806], [-5.404, -0.159, 17.787], [-5.805, -9.029, 17.837], [-12.639, -8.074, 17.785], [-9.149, -2.776, 20.064], [-6.255, -1.865, 19.986], [-3.433, -0.997, 20.029], [-0.489, -0.074, 20.069], [-11.228, -6.246, 19.897], [-8.24, -5.37, 19.895], [-5.39, -4.498, 19.9], [-2.512, -3.669, 20.032], [-10.361, -8.829, 19.992], [-7.525, -7.994, 19.892], [-4.628, -7.105, 19.89], [-7.312, -3.62, 22.043], [-4.398, -2.746, 22.043], [-1.484, -1.872, 22.043], [-8.186, -0.997, 22.043], [-9.352, -7.117, 22.043], [-6.438, -6.243, 22.043], [-3.524, -5.368, 22.043], [-10.226, -4.494, 22.043], [-5.272, -0.123, 22.043], [-5.564, -8.865, 22.043], [-12.266, -7.991, 22.043], [-9.206, -2.746, 24.081], [-6.292, -1.872, 24.081], [-3.378, -0.997, 24.081], [-0.464, -0.123, 24.081], [-11.246, -6.243, 24.081], [-8.332, -5.368, 24.081], [-5.418, -4.494, 24.081], [-2.504, -3.62, 24.081], [-10.372, -8.865, 24.081], [-7.458, -7.991, 24.081], [-4.544, -7.117, 24.081]]}, "structure_relaxed_by_DFT": {"cell_angstrom": [[-9.616, 0.0, 0.0], [-3.205, -9.616, 0.0], [0.0, 0.0, 29.581]], "elements": ["Si", "Si", "Si", "Si", "Si", "Si", "Si", "Si", "Si", "W", "W", "W", "W", "W", "W", "W", "W", "W", "Si", "Si", "Si", "Si", "Si", "Si", "Si", "Si", "Si", "Si", "Si", "Si", "Si", "Si", "Si", "Si", "Si", "Si", "W", "W", "W", "W", "W", "W", "W", "W", "W", "Si", "Si", "Si", "Si", "Si", "Si", "Si", "Si", "Si", "Si", "Si", "Si", "Si", "Si", "Si", "Si", "Si", "Si", "W", "W", "W", "W", "W", "W", "W", "W", "W", "Si", "Si", "Si", "Si", "Si", "Si", "Si", "Si", "Si", "Ag", "Ag", "Ag", "Ag", "Ag", "Ag", "Ag", "Ag", "Ag", "Ag", "Ag", "Ag", "Ag", "Ag", "Ag", "Ag", "Ag", "Ag", "Ag", "Ag", "Ag", "Ag", "Ag", "Ag", "Ag", "Ag", "Ag", "Ag", "Ag", "Ag", "Ag", "Ag", "Ag", "Ag", "Ag", "Ag", "Ag", "Ag", "Ag", "Ag", "Ag", "Ag", "Ag", "Ag"], "positions_angstrom": [[-8.014, -4.808, 5.5], [-8.014, -1.603, 5.5], [-4.808, -4.808, 5.5], [-4.808, -1.603, 5.5], [-8.014, -8.014, 5.5], [-1.603, -4.808, 5.5], [-1.603, -1.603, 5.5], [-4.808, -8.014, 5.5], [-11.219, -8.014, 5.5], [-9.616, -6.411, 6.761], [-9.616, -3.205, 6.761], [-6.411, -6.411, 6.761], [-6.411, -3.205, 6.761], [-9.616, -9.616, 6.761], [-3.206, -6.411, 6.761], [-3.206, -3.205, 6.761], [-6.411, -9.616, 6.761], [-3.206, -9.616, 6.761], [-8.014, -4.808, 8.028], [-8.014, -1.603, 8.028], [-4.808, -4.808, 8.028], [-4.808, -1.603, 8.028], [-8.014, -8.014, 8.028], [-1.603, -4.808, 8.028], [-1.603, -1.603, 8.028], [-4.808, -8.014, 8.028], [-11.219, -8.014, 8.028], [-9.616, -6.411, 9.328], [-9.616, -3.205, 9.328], [-6.411, -6.411, 9.328], [-6.411, -3.205, 9.328], [-9.616, -9.616, 9.328], [-3.205, -6.411, 9.328], [-3.205, -3.205, 9.328], [-6.411, -9.616, 9.328], [-3.205, -9.616, 9.328], [-8.014, -4.808, 10.631], [-8.014, -1.603, 10.631], [-4.808, -4.808, 10.631], [-4.808, -1.603, 10.631], [-8.014, -8.014, 10.631], [-1.603, -4.808, 10.631], [-1.603, -1.603, 10.631], [-4.808, -8.014, 10.631], [-11.219, -8.014, 10.631], [-9.613, -6.413, 11.931], [-9.618, -3.206, 11.937], [-6.411, -6.41, 11.93], [-6.413, -3.21, 11.932], [-9.614, -9.616, 11.932], [-3.207, -6.41, 11.934], [-3.207, -3.205, 11.935], [-6.408, -9.612, 11.934], [-3.203, -9.617, 11.938], [-8.02, -4.806, 13.242], [-8.016, -1.598, 13.236], [-4.807, -4.814, 13.246], [-4.806, -1.606, 13.225], [-8.011, -8.01, 13.244], [-1.604, -4.809, 13.234], [-1.599, -1.605, 13.239], [-4.8, -8.017, 13.241], [-11.219, -8.011, 13.237], [-9.608, -6.42, 14.519], [-9.637, -3.219, 14.509], [-6.412, -6.406, 14.521], [-6.43, -3.221, 14.503], [-6.383, -0.002, 14.5], [-3.208, -6.404, 14.523], [-3.233, -3.203, 14.504], [-3.189, 0.018, 14.506], [0.028, 0.005, 14.511], [-8.022, -4.86, 15.819], [-7.974, -1.631, 15.766], [-4.875, -4.817, 15.834], [-4.822, -1.602, 15.74], [-7.966, -7.986, 15.836], [-1.631, -4.83, 15.764], [-1.625, -1.588, 15.766], [-4.808, -7.966, 15.792], [-11.153, -8.0, 15.775], [-7.228, -3.484, 17.778], [-4.341, -2.798, 17.871], [-1.454, -1.915, 18.159], [-8.239, -0.917, 18.084], [-9.533, -7.164, 17.726], [-6.426, -6.233, 17.655], [-3.285, -5.326, 17.754], [-9.986, -4.435, 17.865], [-5.321, -0.14, 17.774], [-5.71, -8.985, 17.87], [-12.572, -8.051, 17.805], [-9.141, -2.765, 19.984], [-6.254, -1.863, 19.909], [-3.45, -1.011, 19.939], [-0.499, -0.082, 19.994], [-11.231, -6.251, 19.852], [-8.246, -5.376, 19.844], [-5.414, -4.51, 19.848], [-2.52, -3.672, 19.958], [-10.35, -8.825, 19.926], [-7.509, -7.983, 19.841], [-4.621, -7.099, 19.853], [-7.311, -3.619, 21.924], [-4.397, -2.745, 21.924], [-1.483, -1.871, 21.924], [-8.186, -0.996, 21.924], [-9.351, -7.116, 21.924], [-6.437, -6.242, 21.924], [-3.523, -5.368, 21.924], [-10.225, -4.493, 21.924], [-5.272, -0.122, 21.924], [-5.563, -8.864, 21.924], [-12.265, -7.99, 21.924], [-9.206, -2.745, 23.961], [-6.292, -1.871, 23.961], [-3.378, -0.996, 23.961], [-0.464, -0.122, 23.961], [-11.245, -6.242, 23.961], [-8.331, -5.368, 23.961], [-5.417, -4.493, 23.961], [-2.503, -3.619, 23.961], [-10.371, -8.864, 23.961], [-7.457, -7.99, 23.961], [-4.543, -7.116, 23.961]]}, "run_times": ["search of a film's placings with PET-MAD (125 atoms): 52 s on 16 vCPUs (Intel Xeon).", "r²SCAN+rVV10 relaxation of a slab, 5 runs (44 to 125 atoms): 32 to 362 s each on 16 vCPUs (AMD EPYC, Intel Xeon)."]}